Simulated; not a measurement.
{"material": "amorphous SiO₂/largely crystalline HfO₂ with an oxide layer of 50% Ca and 50% Mg", "family": "dipole layers between amorphous silica and largely crystalline hafnia", "design": {"dopant": "Mg", "codopant": "Ca", "share": 50}, "added_cations_1e14_per_cm2": {"Ca": 3.63, "Mg": 3.63}, "method": "Learned potentials made this structure. NEP89 quenched the two films, and PET-MAD relaxed them, and then, with every mass set to 25 u, melted the middle of the stack at 5000 K, held it at 3200 K for 4.5 ps, cooled it to 1400 K in 9 ps and then to 100 K, and relaxed it. r²SCAN at 500 eV (PAW, Γ point, dipole correction) then relaxed it for up to 12 steps, towards 0.12 eV/Å. Atoms tagged 0 stayed where the potentials put them, and those tagged 2 moved as one body. The undoped stacks' and crystalline oxides' values were calculated beforehand in the DFT code, with the same PAW files. A threshold shift is the vacuum step of a blank, which is the same stack with a layer of HfO₂, less this stack's.", "check_against_measurements": "This method missed its check: for six elements, differences between mean shifts were 0.32 V off, where 0.25 was allowed and predicting no change gives 0.44. That supports a large change's direction, and not its size. The other quantities are unchecked. No measured shift was compared for Ca.", "limits": "There is no silicon channel, gate metal or fixed charge, and the layer was put at the interface by hand. The potentials have no explicit long-range electrostatics. PET-MAD's energies favour large dipoles more than r²SCAN's do, so it probably exaggerates differences between layers. The slab's free faces can set its gap. The melt's height is fixed by an assumed volume for each oxide, which the added thickness mostly repeats.", "note": "This is one small glass. Its step scatters from glass to glass by 0.6 to 1.2 V, depending on the layer, so only the mean of many is a prediction. A state's shares are as the DFT code divides it among the atoms, and another division would give other shares.", "zero_of_the_shifts": "The blank only adds HfO₂ to HfO₂, which should shift nothing, yet its vacuum step lies 0.26 ± 0.05 V from that of the stack with no layer, for an unknown cause. So the zero of these shifts is unsure by about that much, and those from the blank were mostly more negative than the measured ones.", "threshold_shift_of_all_cells_V": {"mean": -0.598, "standard_error": 0.076, "cells": 128, "mean_from_the_stack_with_no_layer": -0.333}, "r2SCAN": {"vacuum_step_hafnia_less_silica_eV": -1.357, "slab_gap_eV": 3.986, "highest_filled_state_shares": {"Si": 0.04, "O": 0.94, "Hf": 0.0, "Mg": 0.0, "Ca": 0.02}, "lowest_empty_state_shares": {"Si": 0.0, "O": 0.39, "Hf": 0.61, "Mg": 0.0, "Ca": 0.0}, "threshold_shift_V": -0.016, "largest_force_left_eV_per_angstrom": 0.051, "dopants": {"Ca": {"effective_coordination_number": 5.07, "oxygen_bond_angstrom": 2.357, "share_of_its_oxygens_on_Si": 0.68, "share_of_its_oxygens_on_Hf": 0.5}, "Mg": {"effective_coordination_number": 4.02, "oxygen_bond_angstrom": 1.999, "share_of_its_oxygens_on_Si": 0.86, "share_of_its_oxygens_on_Hf": 0.43}}, "Si_O_Si_bridges": 38, "oxygens_on_one_Si": 20, "O_O_bonds": 0}, "structure_from_the_learned_potentials": {"cell_angstrom": [10.5, 10.5, 28.0], "elements": "Si Si Si O Si O Si O O O O Si Si Si Si O O Si O Si Si O O Si O Si O O Si O O Si O Si O Si Si O Si Si Si O O O O O O O O Si O O O O Si O O O O O O O O O O O O O O O O O O Hf Hf O O O O O O O O O Hf O O O O O O O O Hf O O O Hf O Hf O O Hf O Hf Hf Hf O O O Hf O O Hf Hf O O Hf O O Hf Hf O O O Hf Hf O O Hf Hf O Hf O O O O Hf Hf O O Hf O O Mg O O Ca Mg Mg O O Ca Mg Ca O Ca O O O", "tags": "1011110001110111010111011010011010000100011100000101010010010000010101112111121121112221222121112212112211222222221122221121211112112121121212211111111111111111", "positions_angstrom": [[0.763, 8.833, 13.908], [4.583, 10.281, 6.076], [4.397, 7.255, 10.351], [0.426, 2.518, 10.526], [6.972, 9.033, 13.334], [8.522, 3.723, 9.984], [7.96, 3.932, 8.462], [3.571, 0.845, 5.318], [2.392, 4.998, 7.58], [8.826, 4.766, 14.288], [5.78, 6.878, 9.576], [4.946, 5.232, 12.407], [2.43, 1.911, 5.835], [3.751, 3.057, 15.564], [4.596, 2.905, 10.526], [2.719, 0.859, 9.742], [4.439, 0.126, 7.679], [10.279, 4.048, 14.442], [9.932, 1.533, 7.334], [9.156, 7.959, 11.65], [9.247, 2.409, 10.696], [3.95, 8.743, 10.272], [4.771, 2.489, 8.857], [1.91, 1.857, 10.783], [2.92, 3.176, 10.669], [3.667, 1.329, 8.481], [3.142, 6.284, 9.727], [2.744, 3.464, 5.407], [8.448, 7.494, 6.633], [6.763, 8.052, 14.655], [5.06, 1.754, 11.527], [3.612, 7.319, 6.363], [2.217, 8.47, 13.346], [7.721, 10.218, 5.895], [0.664, 5.128, 5.714], [2.115, 6.365, 8.412], [6.062, 6.389, 8.102], [8.683, 2.351, 12.176], [2.249, 4.91, 5.955], [8.604, 1.15, 8.188], [9.87, 1.815, 5.731], [10.077, 2.416, 14.915], [9.877, 8.776, 10.369], [9.148, 6.588, 10.673], [9.361, 3.34, 5.393], [0.924, 1.578, 5.266], [7.606, 2.42, 8.003], [9.434, 7.773, 7.911], [8.337, 8.736, 5.592], [9.889, 7.412, 9.423], [4.711, 6.505, 7.241], [5.208, 4.325, 11.022], [7.852, 10.403, 7.507], [3.467, 4.984, 13.035], [9.651, 4.77, 6.137], [9.295, 4.494, 7.709], [0.717, 6.486, 9.209], [6.132, 10.405, 5.549], [3.072, 6.178, 5.307], [0.682, 3.866, 13.123], [4.128, 8.732, 5.777], [7.008, 7.414, 7.327], [8.808, 6.131, 5.802], [6.715, 4.896, 8.091], [2.352, 7.602, 7.373], [7.605, 8.126, 12.111], [8.712, 0.802, 5.151], [0.328, 10.412, 14.164], [2.51, 1.845, 7.462], [8.922, 1.078, 9.768], [6.243, 4.997, 13.385], [0.659, 4.98, 15.471], [8.622, 1.652, 22.775], [3.346, 7.151, 18.63], [8.599, 10.457, 18.578], [7.045, 5.15, 18.877], [6.713, 3.527, 16.931], [8.591, 3.403, 20.821], [7.25, 1.485, 18.286], [9.943, 10.355, 16.95], [0.937, 8.638, 22.849], [4.572, 8.646, 19.259], [2.244, 1.31, 18.487], [4.238, 5.15, 18.892], [4.746, 5.14, 21.305], [8.625, 8.645, 22.785], [8.589, 10.392, 20.829], [0.738, 8.153, 15.408], [5.866, 3.394, 21.009], [3.376, 1.645, 22.787], [8.594, 6.902, 20.82], [9.647, 1.625, 19.163], [0.621, 6.897, 21.02], [3.225, 3.047, 18.777], [4.292, 2.635, 17.093], [9.657, 5.236, 19.227], [3.377, 8.636, 22.775], [7.335, 6.894, 22.402], [2.261, 9.0, 18.162], [10.001, 5.149, 21.306], [4.666, 1.606, 19.306], [4.556, 7.193, 17.018], [7.33, 3.398, 22.401], [3.342, 6.874, 20.827], [8.233, 6.8, 18.701], [3.699, 10.432, 18.639], [10.002, 8.644, 21.318], [3.336, 10.397, 20.831], [3.337, 3.385, 20.822], [3.375, 5.132, 22.781], [10.002, 1.646, 21.314], [0.935, 1.646, 22.844], [0.932, 5.146, 22.839], [7.333, 10.396, 22.409], [6.197, 8.587, 16.637], [9.571, 6.912, 17.218], [0.614, 3.396, 21.023], [2.086, 10.392, 22.419], [6.186, 8.642, 22.833], [0.615, 10.393, 21.035], [8.152, 3.327, 18.651], [5.576, 5.151, 17.257], [6.18, 5.145, 22.831], [1.621, 3.883, 18.062], [8.622, 5.153, 22.772], [0.229, 5.15, 17.45], [6.169, 1.591, 16.428], [7.448, 10.346, 16.281], [7.3, 8.632, 18.321], [2.085, 6.888, 22.412], [0.466, 8.459, 17.365], [9.447, 3.575, 17.236], [4.745, 1.646, 21.311], [9.806, 8.707, 19.13], [6.183, 1.651, 22.834], [7.325, 1.871, 14.667], [4.092, 4.679, 15.761], [4.753, 8.64, 21.309], [8.975, 0.6, 14.992], [5.861, 10.395, 21.025], [6.967, 6.499, 16.661], [2.086, 3.392, 22.41], [5.867, 6.89, 21.01], [1.636, 6.649, 17.712], [7.42, 6.127, 14.65], [4.786, 6.777, 11.872], [5.634, 9.877, 13.107], [3.546, 9.868, 12.023], [1.213, 1.853, 13.78], [7.675, 3.506, 13.368], [8.219, 10.024, 13.596], [4.967, 10.275, 16.988], [2.583, 6.236, 14.775], [5.809, 1.304, 13.244], [1.757, 4.945, 11.496], [4.856, 2.156, 14.765], [0.626, 1.967, 17.137], [2.277, 2.515, 15.319], [10.131, 8.022, 12.949], [2.002, 1.127, 12.19]]}, "structure_after_r2SCAN": {"cell_angstrom": [10.5, 10.5, 28.0], "elements": "Si Si Si O Si O Si O O O O Si Si Si Si O O Si O Si Si O O Si O Si O O Si O O Si O Si O Si Si O Si Si Si O O O O O O O O Si O O O O Si O O O O O O O O O O O O O O O O O O Hf Hf O O O O O O O O O Hf O O O O O O O O Hf O O O Hf O Hf O O Hf O Hf Hf Hf O O O Hf O O Hf Hf O O Hf O O Hf Hf O O O Hf Hf O O Hf Hf O Hf O O O O Hf Hf O O Hf O O Mg O O Ca Mg Mg O O Ca Mg Ca O Ca O O O", "tags": "1011110001110111010111011010011010000100011100000101010010010000010101112111121121112221222121112212112211222222221122221121211112112121121212211111111111111111", "positions_angstrom": [[0.622, 8.883, 13.663], [4.583, 10.281, 6.076], [4.388, 7.293, 10.296], [0.381, 2.523, 10.422], [6.8, 9.055, 13.114], [8.488, 3.724, 9.992], [7.96, 3.932, 8.462], [3.571, 0.845, 5.318], [2.392, 4.998, 7.58], [8.716, 4.832, 14.047], [5.784, 6.863, 9.58], [4.836, 5.298, 12.339], [2.43, 1.911, 5.835], [3.604, 3.131, 15.297], [4.54, 2.963, 10.47], [2.699, 0.854, 9.718], [4.439, 0.126, 7.679], [10.159, 4.106, 14.193], [9.932, 1.533, 7.334], [9.017, 7.955, 11.548], [9.221, 2.402, 10.673], [3.957, 8.771, 10.102], [4.771, 2.489, 8.857], [1.867, 1.899, 10.697], [2.863, 3.221, 10.565], [3.667, 1.329, 8.481], [3.14, 6.294, 9.711], [2.744, 3.464, 5.407], [8.448, 7.494, 6.633], [6.65, 8.104, 14.452], [4.994, 1.79, 11.432], [3.612, 7.319, 6.363], [2.018, 8.515, 12.982], [7.721, 10.218, 5.895], [0.664, 5.128, 5.714], [2.115, 6.365, 8.412], [6.062, 6.389, 8.102], [8.653, 2.328, 12.153], [2.249, 4.91, 5.955], [8.604, 1.15, 8.188], [9.87, 1.815, 5.731], [9.94, 2.485, 14.704], [9.854, 8.767, 10.342], [9.064, 6.58, 10.586], [9.361, 3.34, 5.393], [0.924, 1.578, 5.266], [7.606, 2.42, 8.003], [9.434, 7.773, 7.911], [8.337, 8.736, 5.592], [9.887, 7.404, 9.402], [4.711, 6.505, 7.241], [5.139, 4.382, 10.973], [7.852, 10.403, 7.507], [3.341, 5.054, 12.911], [9.651, 4.77, 6.137], [9.295, 4.494, 7.709], [0.718, 6.478, 9.225], [6.132, 10.405, 5.549], [3.072, 6.178, 5.307], [0.547, 3.886, 12.878], [4.128, 8.732, 5.777], [7.008, 7.414, 7.327], [8.808, 6.131, 5.802], [6.715, 4.896, 8.091], [2.352, 7.602, 7.373], [7.445, 8.137, 11.909], [8.712, 0.802, 5.151], [0.146, 10.449, 13.886], [2.51, 1.845, 7.462], [8.889, 1.061, 9.769], [6.119, 5.064, 13.323], [0.549, 5.055, 15.193], [8.441, 1.734, 22.458], [3.189, 7.236, 18.326], [8.429, 10.53, 18.261], [6.878, 5.233, 18.616], [6.551, 3.62, 16.668], [8.411, 3.485, 20.504], [7.088, 1.571, 18.013], [9.794, 10.417, 16.645], [0.756, 8.72, 22.532], [4.425, 8.729, 18.933], [2.077, 1.4, 18.198], [4.087, 5.235, 18.607], [4.565, 5.222, 20.988], [8.444, 8.726, 22.468], [8.408, 10.474, 20.512], [0.749, 8.252, 15.172], [5.685, 3.476, 20.692], [3.195, 1.727, 22.47], [8.414, 6.984, 20.502], [9.48, 1.703, 18.847], [0.441, 6.979, 20.702], [3.062, 3.133, 18.468], [4.144, 2.68, 16.816], [9.491, 5.332, 18.913], [3.196, 8.718, 22.458], [7.155, 6.976, 22.084], [2.093, 9.066, 17.924], [9.821, 5.23, 20.989], [4.5, 1.678, 18.996], [4.375, 7.264, 16.687], [7.149, 3.48, 22.084], [3.162, 6.956, 20.51], [8.075, 6.883, 18.383], [3.521, 10.517, 18.34], [9.821, 8.725, 21.001], [3.155, 10.479, 20.513], [3.156, 3.467, 20.504], [3.194, 5.213, 22.464], [9.822, 1.728, 20.996], [0.754, 1.728, 22.526], [0.752, 5.228, 22.522], [7.152, 10.478, 22.092], [6.034, 8.691, 16.394], [9.426, 7.009, 16.892], [0.433, 3.478, 20.706], [1.906, 10.474, 22.101], [6.006, 8.723, 22.516], [0.434, 10.475, 20.718], [7.988, 3.424, 18.351], [5.429, 5.248, 16.999], [6.0, 5.227, 22.513], [1.449, 3.974, 17.794], [8.442, 5.234, 22.455], [0.082, 5.243, 17.153], [6.003, 1.675, 16.195], [7.305, 10.41, 16.038], [7.133, 8.726, 18.074], [1.904, 6.97, 22.095], [0.32, 8.548, 17.092], [9.275, 3.687, 16.936], [4.564, 1.727, 20.994], [9.636, 8.785, 18.828], [6.002, 1.733, 22.517], [7.172, 1.942, 14.461], [3.938, 4.742, 15.546], [4.572, 8.722, 20.991], [8.82, 0.673, 14.701], [5.68, 10.477, 20.707], [6.837, 6.603, 16.46], [1.905, 3.474, 22.093], [5.687, 6.972, 20.693], [1.497, 6.729, 17.389], [7.356, 6.203, 14.472], [4.719, 6.859, 11.841], [5.434, 9.863, 12.94], [3.416, 9.918, 11.808], [1.061, 1.902, 13.597], [7.524, 3.555, 13.208], [7.992, 10.12, 13.319], [4.799, 10.36, 16.693], [2.494, 6.392, 14.653], [5.714, 1.278, 13.098], [1.67, 5.011, 11.36], [4.714, 2.244, 14.502], [0.44, 2.054, 16.892], [2.129, 2.578, 15.101], [9.898, 8.003, 12.906], [1.957, 1.182, 12.101]]}, "run_times": ["melt and quench of 2 cells with the learned potential PET-MAD, 64 runs (160 atoms): 2,110 to 10,808 s each on 4 vCPUs (AMD EPYC, Intel Xeon).", "r²SCAN relaxation, 128 runs (160 atoms): 82 to 822 s each on 16 vCPUs (AMD EPYC, Intel Xeon).", "HSE06 single point, 4 runs (160 atoms): 378 to 899 s each on 16 vCPUs (AMD EPYC, Intel Xeon)."]}